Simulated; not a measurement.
{"formula": "BiMnAlO5", "space_group": "Pbam", "property": "relaxed structure and formation energy", "method": {"name": "r²SCAN+U (U = 1.7 eV on Mn)", "program": "dft", "known_error": "On oxides and halides with a U in our tests, it missed measured formation enthalpies by 0.03 eV per atom and volumes by 1% on average. Its competing phases and elements may have used any of our builds. Put on one zero, their energies agreed within 0.13 meV per atom in nine of ten, but about one magnetic run in fifty ended in another state."}, "notes": ["A learned potential took the relaxation's first steps, and DFT finished it. No distortion of lower symmetry was looked for, except any that an order of spins or orbitals brings, so the crystal may be unstable against one.", "The values with spin–orbit coupling rest on a further run, with no atom moved and the spins started along c. All the others leave it out. In our tests on four compounds of Pb, formation energies lay 0.12 eV per atom below measured enthalpies on average without the coupling, and 0.03 below with it.", "The hull is built from a list of measured and predicted phases of these elements, in the same method. Most of those were relaxed by a learned potential and then loosely by DFT, which in a few left the potential's cell as it was.", "The energies of the metals with a U, and of O₂, F₂ and Cl₂, each have a shift that is fitted to measured formation enthalpies.", "A label such as O1 counts that element's sites, in the structure's order.", "The formation energy is relative to rhombohedral Bi, Mn's fitted energy, fcc Al and O₂'s fitted energy.", "Our list of phases has no other structure of this formula, so none was compared.", "Its gap is called direct or indirect in the zone of the magnetic cell, which is twice as large as the crystal's primitive cell and folds its bands.", "In our tests on oxides, the gap in r²SCAN with a U missed measured ones by 0.5 eV on average, and was about as often too wide as too narrow.", "r²SCAN+U can choose the wrong magnetic order, or give one to a crystal that really has none."], "structure": {"cell": {"a": 7.405, "b": 8.473, "c": 5.67}, "sites": [["Bi", "4g", 0.1413, 0.3341, 0], ["Mn", "4e", 0, 0, 0.2583], ["Al", "4h", 0.1103, 0.6418, 0.5], ["O", "4f", 0, 0.5, 0.2891], ["O", "4g", 0.1551, 0.0523, 0], ["O", "4h", 0.1583, 0.0703, 0.5], ["O", "8i", 0.1034, 0.7938, 0.2604]], "relaxed_in": "r²SCAN+U (U = 1.7 eV on Mn)", "before_relaxation": {"source": "a calculated one from the Materials Project", "space_group": "Pbam", "cell": {"a": 7.487, "b": 8.531, "c": 5.777}, "sites": [["Bi", "4g", 0.1409, 0.3354, 0], ["Mn", "4e", 0, 0, 0.2574], ["Al", "4h", 0.1121, 0.6423, 0.5], ["O", "4f", 0, 0.5, 0.2916], ["O", "4g", 0.1555, 0.0545, 0], ["O", "4h", 0.1549, 0.0746, 0.5], ["O", "8i", 0.1089, 0.7932, 0.259]]}}, "values": {"formation_energy_eV_per_atom": -2.196, "energy_above_hull_meV_per_atom": 15, "band_gap_eV": 1.24, "gap_is_direct": false, "least_direct_gap_eV": 1.32, "density_g_per_cm3": 6.93, "volume_Å3_per_atom": 11.12, "magnetic_order": "antiferromagnetic", "kind_of_order_is_decided_in_this_method": true, "net_moment_μB_per_formula_unit": 0.0, "formation_energy_with_spin_orbit_eV_per_atom": -2.129, "band_gap_with_spin_orbit_eV": 1.21, "dimensions_of_bonding": 3, "is_polar": false, "nearest_neighbours_Å": {"Al–O": 1.82, "Mn–O": 1.9, "Bi–O": 2.39}, "neighbours": {"Bi": "8 O at 2.39 to 2.58 Å", "Mn": "6 O (2 at 1.90 and 4 at 1.91 Å) [MnO₆ octahedron, angles 80 to 96°]", "Al": "5 O (1 at 1.82, 2 at 1.87 and 2 at 1.88 Å) [AlO₅ square pyramid]", "O1": "2 Al at 1.88 Å (101° apart) and 2 Bi at 2.40 Å", "O2": "2 Mn at 1.91 Å (100° apart) and 2 Bi at 2.39 Å", "O3": "1 Al at 1.82 Å and 2 Mn at 1.90 Å", "O4": "1 Al at 1.87 Å, 1 Mn at 1.91 Å (Al–O–Mn 130°) and 2 Bi at 2.42 and 2.58 Å"}, "shortest_distances_of_other_pairs_Å": {"Mn–Mn": 2.74, "Al–Al": 2.91, "Bi–Mn": 3.34, "Bi–Al": 3.4, "Mn–Al": 3.41, "Bi–Bi": 3.5}, "lowest_mixture_of_other_formulas": [{"formula": "Bi3Mn3O11", "space_group": "Pn-3", "share_of_atoms": 0.425, "formation_energy_eV_per_atom": -1.637, "structure_is_by_analogy": true}, {"formula": "BiMn2O5", "space_group": "Pbam", "share_of_atoms": 0.2, "formation_energy_eV_per_atom": -1.814, "structure_is_from": "the Materials Project"}, {"formula": "Al2O3", "space_group": "R-3c", "share_of_atoms": 0.188, "formation_energy_eV_per_atom": -3.397, "structure_is_from": "the Materials Project"}, {"formula": "Bi2Al4O9", "space_group": "Pbam", "share_of_atoms": 0.188, "formation_energy_eV_per_atom": -2.75, "structure_is_from": "the Materials Project"}], "energy_above_that_mixture_meV_per_atom": 15}, "notes_on_the_results": {"notes": ["Through its 8 O, Bi shares edges with 3 Bi, 4 Mn and 2 Al, and corners with 2 Bi and 4 Al. Through its 6 O, Mn shares edges with 4 Bi and 2 Mn, and corners with 4 Al. Through its 5 O, Al shares edges with 2 Bi and 1 Al, and corners with 4 Bi and 4 Mn.", "The relaxed crystal is itself among the listed phases, one from Alexandria.", "Occupations of the d shells' natural orbitals, out of 1 for each spin, with U = 1.7 eV on Mn: Mn, majority 0.99 × 3, 0.49, 0.47 and minority 0.33, 0.32, 0.15, 0.14, 0.10."]}, "run_times": {"relaxation_and_ground_state": ["The learned potential PET-OMat, first guess at the structure, which DFT may not use (32 atoms): 9 s on 4 vCPUs (AMD EPYC).", "r²SCAN+U single point, 3 runs (32 atoms, spin-polarised): from 31 s (24 k-points) to 5.0 min (128 k-points) on 4 vCPUs (Intel Xeon), summing to 7.8 min.", "r²SCAN+U single point (32 atoms, 120 k-points, spin-polarised): 25 s on 16 vCPUs (AMD EPYC).", "r²SCAN+U relaxation (32 atoms, 54 k-points, spin-polarised, 7 steps): 81 s on 16 vCPUs (AMD EPYC).", "r²SCAN+U relaxation (32 atoms, 24 k-points, spin-polarised, 5 steps): 42 s on 4 vCPUs (AMD EPYC 9R45).", "r²SCAN+U single point (32 atoms, 60 k-points, light settings): 15 s on 4 vCPUs (AMD EPYC).", "r²SCAN+U single point, 21 runs (spin-polarised): from 11 s (32 atoms, 60 k-points, light settings) to 41 s (64 atoms, 64 k-points) on 16 vCPUs (AMD EPYC), summing to 7.2 min.", "r²SCAN+U relaxation (64 atoms, 18 k-points, spin-polarised, 7 steps): 34 s on 16 vCPUs (AMD EPYC).", "r²SCAN+U single point with band energies, 4 runs (64 atoms, spin-polarised): from 32 s (12 k-points, bands at 14 k-points) to 84 s (64 k-points, bands at 44 k-points) on 16 vCPUs (AMD EPYC), summing to 4.0 min.", "r²SCAN+U+SOC single point with band energies (64 atoms, 12 k-points, bands at 14 k-points): 2.0 min on 16 vCPUs (AMD EPYC).", "Together these used 4.7 vCPU-hours."]}}